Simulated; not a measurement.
{"formula": "Hg2SnSe4", "space_group": "I-4", "property": "Bader charges", "method": {"name": "r²SCAN+rVV10, with Bader's analysis of the density", "program": "our DFT code", "known_error": "In our tests on over 100 crystals, our DFT code's and VASP's mean charges of an element differed by 0.01 e in the median, and by about 0.3 e at most, in perchlorates, where our DFT code's match a calculation with all the electrons."}, "notes": ["A Bader charge is not an oxidation state: in a salt it's usually smaller, and in an alloy it also counts how the atoms share the space.", "Our own script averages the atoms' charges, and gives any maximum of the density on a bond between two like atoms of a non-metal or metalloid to those atoms.", "The values leave out spin–orbit coupling.", "The remaining notes are on the crystal's structure and ground state.", "Without spin–orbit coupling, a narrow gap in r²SCAN+rVV10 of a compound of Sb, Te, Hg or Tl can be too wide as well as too narrow.", "With spin–orbit coupling a gap in r²SCAN+rVV10 is usually too narrow, so it needn't be nearer the real one than the gap without."], "structure": {"cell": {"a": 5.821, "c": 11.62}, "sites": [["Hg", "2a", 0, 0, 0], ["Hg", "2c", 0, 0.5, 0.25], ["Sn", "2b", 0, 0, 0.5], ["Se", "8g", 0.2069, 0.2734, 0.637]], "relaxed_in": "r²SCAN+rVV10", "starting_structure": "a measured one from the Crystallography Open Database"}, "values": {"mean_charges_e": {"Hg": 0.4, "Sn": 1.25, "Se": -0.51}, "mean_basin_volumes_Å3": {"Hg": 26.4, "Sn": 21.3, "Se": 30.7}}, "ground_state": {"method": "r²SCAN+rVV10", "program": "our DFT code", "energy_above_hull_meV_per_atom": 12, "magnetic_order": "none"}, "run_times": {"this_property": ["Our DFT code, r²SCAN+rVV10 single point with Bader charges (7 atoms, 200 k-points): 32 s on 4 vCPUs (AMD EPYC)."]}}